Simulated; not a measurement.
{"step": "Hf(MeCp)* → Hf(cyclo[C(CH2)CHCHCHCH])* + H*", "abbreviations": {"MeCp": "methylcyclopentadienyl, C6H7"}, "face": "HfN(100)", "about": "Part of a network of reactions for the thermal atomic layer deposition of HfN on itself. The slab was cut from the crystal at rev-vdW-DF2's lattice (a = 4.529 Å), and is 6.9 Å thick, with its lowest 50% of atoms held and Hf and N outermost. In rev-vdW-DF2 it had the lowest surface energy of 6 endings with the film's own formula, of 6 low-index faces that aren't polar, each in its smallest cell. In rev-vdW-DF2's tests of this slab with Cl, CO and an adatom, a finer k-mesh than the energies' moved an energy of adsorption by up to 0.02 eV (1.1%), a wider cell (where the site was the same) by 0.01 eV (0.6%), and more held layers by 0.07 eV (3.0%), where the percentages are of those energies' mean size. Its low work function can bring the program's warning of density in the vacuum, but 7.5 Å more vacuum moved the energies of NH₃, NH₂ and Br by at most 0.001 eV (0.1% of their binding). Vibrations are taken on a rigid slab, so by the reduced mass the stretch of a bond to one of its N, other than H's, can be a quarter or more too low.", "method": "Plane-wave PAW DFT in our DFT code. rev-vdW-DF2 made the structures and vibrations, from starts that learned potentials proposed, and r²SCAN+rVV10, optB88-vdW and RPBE are single points on those structures. optB88-vdW is close kin to rev-vdW-DF2, so their agreement shows little, and RPBE has no dispersion, so it binds large fragments too weakly. A star marks what is adsorbed. Each fragment is alone in its cell on a clean face, where a film that grows is crowded and rough. Energies are electronic, with no zero-point energy unless they say so. The slab is Hf40N40, with its lowest 40 atoms held, in a cell of 1.03 nm² by 25 Å, with a dipole correction. Its k-mesh is 2×2 shifted for structures and 3×3 for energies, which are extrapolated from a Gaussian smearing of 0.2 eV. Each energy had a search for lower electronic states. rev-vdW-DF2's also tested for a magnet, and the other methods have spin only where it found one. Wavenumbers are with the slab held still, so by the reduced mass the stretch of a bond to one of its atoms is too low, by up to about half where that atom is much the lighter. Reactants and products are each at their lowest found, and apart, from runs that aren't among those timed here. Atoms count as bonded within 1.22 times the sum of their covalent radii plus 0.1 Å, and hollows of different stacking aren't told apart.", "search": "The learned potential PET-MAD began 18 scans and 40 guesses with the bonds half made, and refined the lowest, which it also tried at 24 other places. Another learned potential climbed from 32 copies of the lowest tops. DFT tried 1 of the lowest paths, and a lower one may exist. Moves between sites and conformers are taken to be faster than the step. One calculator jumped between all these structures, which is the likely cause of any warning on its trajectory's energy.", "known_errors": ["Against 15 barriers of small molecules on Ru, Rh, Ir and NiAl, derived from measurements (three are those of functionals that match molecular beams, one of them RPBE), the mean absolute error was 0.41 eV (46% of the mean size) in rev-vdW-DF2, 0.50 (55%) in r²SCAN+rVV10, 0.35 (39%) in optB88-vdW and 0.16 (18%) in RPBE. On average rev-vdW-DF2 put the 7 from the gas 0.56 eV (77%) too low, the 5 splittings on the surface 0.29 eV (31%) too low and the 3 recombinations 0.28 eV (22%) too high. In rev-vdW-DF2, 29 differences between them of over 0.2 eV (0.87 on average) were 58% off, and 86% had the right sign. So rev-vdW-DF2 missed our pass mark (0.2 eV and 25%, with differences under 50% off and 85% right in sign). RPBE met it. Trends between faces are barely tested. No measured case had a halogen, a precursor or a large ligand, or was on Mo or a silicide.", "In all 26 whole reactions that were checked against tabulated enthalpies (of metal halides, carbonyls and RuO₄), all four methods put the way from the gaseous precursor to the film too far uphill, by a mean 1.6 to 1.9 eV a molecule (47% to 57% of the mean size). Their spread doesn't show this error, and how it's shared among the steps is unknown.", "A random 162 steps were searched again on PET-MAD alone, about three times as hard and from another seed. In rev-vdW-DF2 its top was over 0.1 eV lower (about 14% of a typical barrier) in 24, and that much higher in 11. Only 10 of the lower ones were converged saddles that lead to the products, and those were at most 0.5 eV lower.", "As a test of the program alone, VASP made r²SCAN+rVV10 single points on the same structures for 1099 steps of smaller fragments without spin. Its barriers differed from our DFT code's by a mean 0.004 eV (0.6% of their mean size), and by at most 0.03."], "outcome": "The top is a saddle that was converged on DFT's forces, with a negative curvature along its mode. DFT relaxations from its two sides gave the structures before and after it. Those could stop at 0.05 eV/Å, so either may be a shelf and no true minimum.", "top_above_the_reactants_eV": {"rev-vdW-DF2": 0.79, "r²SCAN+rVV10": 0.92, "optB88-vdW": 0.84, "RPBE": 0.98, "range": "0.19 eV, 22% of their mean size (0.13 eV without RPBE)"}, "reaction_energy_eV": {"rev-vdW-DF2": -0.35, "r²SCAN+rVV10": -0.5, "optB88-vdW": -0.42, "RPBE": -0.13, "range": "0.37 eV, 106% of their mean size (0.15 eV without RPBE)", "signs": "agree"}, "rates": {"about": "By transition-state theory, at kT/h over the highest in free energy of the top and the two sides, with no tunnelling, diffusion or count of equivalent paths. Where two fragments meet, a constant is per site, and is to be multiplied by both coverages. The adsorbate's atoms vibrate harmonically on a rigid slab, with imaginary modes and those under 50 cm⁻¹ raised to that, which understates the entropy of what is loosely bound.", "°C": [200, 300, 400], "forward": {"rev-vdW-DF2_zero_point_change_to_the_top_eV": -0.16, "rev-vdW-DF2_prefactor_over_the_top_at_300_°C_per_s": "2.5e+12", "log10_rate_constant_per_s": {"rev-vdW-DF2": [5.7, 6.9, 7.8], "r²SCAN+rVV10": [4.3, 5.7, 6.8], "optB88-vdW": [5.1, 6.4, 7.4], "RPBE": [3.7, 5.2, 6.3], "range": [2.0, 1.7, 1.5], "range_without_RPBE": [1.4, 1.2, 1.0]}}, "backward": {"rev-vdW-DF2_zero_point_change_to_the_top_eV": 0.0, "rev-vdW-DF2_prefactor_over_the_top_at_300_°C_per_s": "1.9e+13", "log10_rate_constant_per_s": {"rev-vdW-DF2": [1.0, 3.2, 4.7], "r²SCAN+rVV10": [-2.0, 0.7, 2.6], "optB88-vdW": [-0.2, 2.2, 3.9], "RPBE": [1.4, 3.5, 5.0], "range": [3.4, 2.8, 2.4], "range_without_RPBE": [3.0, 2.5, 2.1]}}}, "in_rev-vdW-DF2": {"apart": {"Hf(MeCp)*": "Hf to 4 Hf and 1 N", "Hf(cyclo[C(CH2)CHCHCHCH])*": "Hf to 4 Hf and 1 N; C to 1 Hf", "H*": "H to 1 Hf"}, "along_the_path": {"before": {"eV_against_the_top_on_the_structures_mesh": -0.61, "parting_C2–H4_Å": 1.1, "bonded": "Hf to 4 Hf and 1 N"}, "top": {"eV_against_the_top_on_the_structures_mesh": 0.0, "parting_C2–H4_Å": 1.44, "bonded": "Hf to 4 Hf and 1 N"}, "after": {"eV_against_the_top_on_the_structures_mesh": -1.28, "parting_C2–H4_Å": 2.97, "bonded": "Hf to 4 Hf and 1 N; H to 1 Hf; C to 1 Hf"}}, "at_the_top": {"bonds_to_the_slab_Å": {"Hf1–N(s)": [2.19], "Hf1–Hf(s)": [3.13, 3.15, 3.17, 3.19]}, "own_bonds_Å": {"Hf1–C2": 2.56, "Hf1–H4": 2.04, "Hf1–C6": 2.28, "C2–C6": 1.45, "Hf1–C7": 2.41, "C6–C7": 1.46, "Hf1–C9": 2.64, "C7–C9": 1.42, "Hf1–C11": 2.64, "C9–C11": 1.41, "Hf1–C13": 2.41, "C6–C13": 1.46, "C11–C13": 1.42}, "bader_charge_e": 0.13, "bader_charges_e": {"Hf1": 1.07, "C2": -0.09, "C6": -0.14, "C7": -0.2, "C9": -0.12, "C11": -0.12, "C13": -0.2}, "work_function_eV": {"clean": 2.87, "with_it": 3.18}, "d_band_centre_of_the_bonded_atoms_when_clean_eV": 1.44, "largest_move_of_a_slab_atom_Å": 0.11, "wavenumbers_cm-1": "950i 30 53 61 81 84 114 219 266 300 358 402 422 574 644 700 714 748 768 823 851 903 918 1022 1034 1059 1073 1078 1222 1234 1295 1368 1397 1413 1418 1448 2999 3077 3126 3137 3146 3151", "structure_Å": "Hf1 0.00 0.00 2.12; C2 1.76 -0.91 3.74; H3 2.70 -0.37 3.88; H4 1.82 -0.91 2.30; H5 1.86 -2.00 3.85; C6 0.57 -0.32 4.30; C7 0.33 1.12 4.22; H8 1.09 1.89 4.31; C9 -1.08 1.32 4.13; H10 -1.58 2.28 4.07; C11 -1.72 0.06 4.12; H12 -2.79 -0.10 4.04; C13 -0.73 -0.96 4.20; H14 -0.91 -2.03 4.26; Hf(s) 2.08 -1.03 -0.06; Hf(s) -1.02 -2.06 -0.04; Hf(s) 1.05 2.07 -0.04; Hf(s) -2.02 1.03 -0.05; N(s) 0.04 -0.01 -0.07"}}, "run_times": ["a search for a fragment's poses with the learned potential PET-MAD (94 atoms): 425 s on 16 vCPUs (AMD EPYC).", "a search for a step's saddles with the learned potential PET-MAD (94 atoms): 1,475 s on 16 vCPUs (AMD EPYC).", "rev-vdW-DF2 search for a saddle and its ends in our DFT code, with the learned potential PET-MAD choosing the steps (94 atoms): 849 s on 16 vCPUs (AMD EPYC).", "rev-vdW-DF2 relaxation of a slab in our DFT code (80 atoms): 41 s on 16 vCPUs (AMD EPYC).", "rev-vdW-DF2 single point on a slab in our DFT code, with a search for lower electronic states, 3 runs (80 to 94 atoms): 50 to 808 s each on 16 vCPUs (AMD EPYC, Intel Xeon).", "r²SCAN+rVV10 single point on a slab in our DFT code, with a search for lower electronic states, 2 runs (80 to 94 atoms): 185 to 831 s each on 16 vCPUs (AMD EPYC, Intel Xeon).", "optB88-vdW single point on a slab in our DFT code, with a search for lower electronic states, 2 runs (80 to 94 atoms): 68 to 182 s each on 16 vCPUs (AMD EPYC, Intel Xeon).", "RPBE single point on a slab in our DFT code, with a search for lower electronic states, 2 runs (80 to 94 atoms): 60 to 80 s each on 16 vCPUs (AMD EPYC, Intel Xeon).", "searches for saddles and their ends with a learned potential, and not DFT (94 atoms): 21 s on one shared H100.", "rev-vdW-DF2 force constants of an adsorbate by finite differences in our DFT code, 3 runs (94 atoms): 520 to 1,098 s each on 16 vCPUs (AMD EPYC, Intel Xeon)."]}